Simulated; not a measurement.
{"formula": "SiC", "space_group": "R3m", "property": "Bader charges", "method": {"name": "r²SCAN, with Bader's analysis of the density", "program": "our DFT code", "known_error": "In our tests on over 100 crystals, our DFT code's and VASP's mean charges of an element differed by 0.01 e in the median, and by about 0.3 e at most, in perchlorates, where our DFT code's match a calculation with all the electrons."}, "notes": ["A Bader charge is not an oxidation state: in a salt it's usually smaller, and in an alloy it also counts how the atoms share the space.", "Our own script averages the atoms' charges, and gives any maximum of the density on a bond between two like atoms of a non-metal or metalloid to those atoms.", "The remaining notes are on the crystal's structure and ground state.", "The gap in r²SCAN is typically 20 to 30% too narrow, by our tests."], "caution": "The crystal's structure or ground state is in some doubt; see the notes after the results.", "structure": {"cell": {"a": 3.078, "c": 68.004}, "sites": [["Si", "3a", 0, 0, 0], ["Si", "3a", 0, 0, 0.0741], ["Si", "3a", 0, 0, 0.1482], ["Si", "3a", 0, 0, 0.2223], ["Si", "3a", 0, 0, 0.2963], ["Si", "3a", 0, 0, 0.4445], ["Si", "3a", 0, 0, 0.5926], ["Si", "3a", 0, 0, 0.7037], ["Si", "3a", 0, 0, 0.8519], ["C", "3a", 0, 0, 0.0278], ["C", "3a", 0, 0, 0.1019], ["C", "3a", 0, 0, 0.1759], ["C", "3a", 0, 0, 0.25], ["C", "3a", 0, 0, 0.3241], ["C", "3a", 0, 0, 0.4723], ["C", "3a", 0, 0, 0.6205], ["C", "3a", 0, 0, 0.7316], ["C", "3a", 0, 0, 0.8797]], "relaxed_in": "r²SCAN", "starting_structure": "a measured one from the Crystallography Open Database"}, "values": {"mean_charges_e": {"Si": 2.88, "C": -2.88}, "mean_basin_volumes_Å3": {"Si": 4.3, "C": 16.4}}, "ground_state": {"method": "r²SCAN", "program": "our DFT code", "energy_above_hull_meV_per_atom": 0, "magnetic_order": "none"}, "notes_on_the_results": {"notes": ["The remaining notes are on the crystal's structure and ground state.", "Another structure of this formula is level with the crystal within the error of its estimate. The estimate rests on a stored DFT result in VASP's r²SCAN, shifted by a fit to the scale of our DFT code's r²SCAN. Only the shift depends on a structure that a learned potential relaxed."]}, "run_times": {"this_property": ["Our DFT code, r²SCAN single point with Bader charges (18 atoms, 256 k-points): 23 s on 4 vCPUs (AMD EPYC)."]}}